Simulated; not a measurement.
{"formula": "Ti0.5Zr1.5S", "space_group": "Pnnm", "property": "random alloy", "of": {"alloy": "(Ti1-xZrx)2S", "x": 0.75}, "method": {"name": "r²SCAN on a special quasirandom cell of 36 atoms, at 0 K and without the entropy of mixing", "program": "The DFT code, and icet 4.0 for the arrangement", "known_error": "We have no test on such alloys, and in our tests on eight alloys of two metals, the mixing energy missed the measured or fitted one by 17 meV per atom on average, and by 48 in Cu–Au."}, "notes": ["Neither end member was found to have moments, and the cell was calculated without spin.", "Ti could take 6 kinds of site, and which it prefers wasn't sought."], "values": {"mixing_energy_meV_per_atom": 28.3, "interaction_parameter_eV_per_shared_site": 0.227, "formation_energy_eV_per_atom": -1.211, "density_g_per_cm3": 6.02, "volume_Å3_per_atom": 17.73, "volume_above_vegards_law_percent": 0.8}, "structure": {"cell": {"a": 12.146, "b": 15.083, "c": 3.485}, "sites": [[{"Ti": 0.25, "Zr": 0.75}, "4g", 0.0315, 0.1097, 0], [{"Ti": 0.25, "Zr": 0.75}, "4g", 0.0891, 0.5816, 0], [{"Ti": 0.25, "Zr": 0.75}, "4g", 0.3027, 0.7065, 0], [{"Ti": 0.25, "Zr": 0.75}, "4g", 0.3438, 0.4771, 0], [{"Ti": 0.25, "Zr": 0.75}, "4g", 0.3786, 0.9184, 0], [{"Ti": 0.25, "Zr": 0.75}, "4g", 0.4191, 0.2509, 0], ["S", "4g", 0.0715, 0.291, 0], ["S", "4g", 0.184, 0.8502, 0], ["S", "4g", 0.2513, 0.0839, 0]], "relaxed_in": "r²SCAN", "starting_structure": "one between the relaxed Ti2S and Zr2S, both begun in the structure of Ti2S, which is a measured one from the Crystallography Open Database"}, "ground_state": {"method": "r²SCAN", "program": "dft", "energy_above_hull_meV_per_atom": 48}, "notes_on_the_results": {"notes": ["Among measured and predicted phases the hull is of Zr2S (Pnnm), ZrTi2S (Cmcm) and ZrS (P-6m2), and lies 20 meV per atom below the end members in this structure, from which the mixing energy is taken.", "The mixing energy takes the end members on the cell's own k-points, and would be 28.4 meV per atom with them on their usual meshes. In our tests on small cells of metals, the k-points left errors of up to 4 meV per atom in the mixing energy.", "The structure is the supercell's average, in Ti2S's symmetry, and the atoms lie up to 0.29 Å from its sites. A learned potential took the relaxation's first steps, and DFT finished it.", "The formation energy is relative to ω-Ti (lower in r²SCAN than its usual form), ω-Zr (lower in r²SCAN than its usual form) and orthorhombic S₈."]}, "run_times": {"this_property": ["The learned potential PET-MAD, first guess at the structure, which DFT may not use, 2 runs (36 atoms): 10 to 19 s each on 4 vCPUs (AMD EPYC).", "r²SCAN single point (36 atoms, 16 k-points, spin-polarised): 71 s on 4 vCPUs (AMD EPYC).", "r²SCAN single point, 16 runs: from 12 s (36 atoms, 72 k-points, light settings) to 2.9 min (72 atoms, 40 k-points, spin-polarised, light settings) on 16 vCPUs, summing to 9.8 min.", "r²SCAN relaxation (36 atoms, 84 k-points, 5 steps): 34 s on 16 vCPUs (AMD EPYC).", "r²SCAN single point with band energies (36 atoms, 108 k-points, bands at 100 k-points): 50 s on 16 vCPUs (AMD EPYC).", "r²SCAN single point, 22 runs: from 12 s (36 atoms, 60 k-points, light settings) to 3.6 min (36 atoms, 144 k-points) on 16 vCPUs (Intel Xeon), summing to 23 min.", "r²SCAN relaxation, 3 runs (36 atoms): from 27 s (24 k-points, 6 steps) to 3.5 min (72 k-points, 5 steps) on 16 vCPUs (Intel Xeon), summing to 4.9 min.", "r²SCAN single point with band energies (36 atoms, 84 k-points, bands at 97 k-points): 94 s on 16 vCPUs (Intel Xeon).", "The learned potential PET-MAD, relaxations of the shaken end members, with the choice of their supercell, 2 runs: 47 s (36 atoms) and 66 s (108 atoms) on 4 vCPUs (AMD EPYC).", "HSE06 single point with band energies, 2 runs (36 atoms, bands at 9 k-points): 1.9 min (32 k-points) and 2.4 min (24 k-points) on 32 vCPUs (Intel Xeon).", "icet and the learned potential PET-MAD, search for a special quasirandom structure, and its relaxation to start DFT from (36 atoms): 74 s on 4 vCPUs (AMD EPYC).", "Together these used 13 vCPU-hours.", "Its runs, timed or not, include those on its pure end members."]}}